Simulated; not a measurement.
{"material": "amorphous SiO₂/largely crystalline HfO₂ with an oxide layer of Tl, at 3.6×10¹⁴ cations/cm²", "family": "thinner and thicker dipole layers between amorphous silica and largely crystalline hafnia", "design": {"dopant": "Tl", "codopant": null, "share": 50, "cations": 4}, "added_cations_1e14_per_cm2": {"Tl": 3.63}, "method": "Learned potentials made this structure. NEP89 quenched the two films, and PET-MAD relaxed them, and then, with every mass set to 25 u, melted the middle of the stack at 5000 K, held it at 3200 K for 4.5 ps, cooled it to 1400 K in 9 ps and then to 100 K, and relaxed it. r²SCAN at 500 eV (PAW, Γ point, dipole correction) then relaxed it for up to 12 steps, towards 0.12 eV/Å. Atoms tagged 0 stayed where the potentials put them, and those tagged 2 moved as one body. The undoped stacks' and crystalline oxides' values were calculated beforehand in the DFT code, with the same PAW files. A threshold shift is the vacuum step of a blank, which is the same stack with a layer of HfO₂, less this stack's. The blank's layer has as many cations as this one. What HSE06 adds to the blank is taken from a blank with eight. No cell was tested for whether bonds still join the silica to the hafnia.", "check_against_measurements": "At this dose the method failed its check. With La, Al and Y, mean shifts from the blank were 0.165 V off, where predicting no shift gives 0.166, though the three came out in the measured order. From the stack with no layer, which wasn't the check's zero, they were 0.05 V off. The measured values were interpolated or scaled from other doses, and the other elements and quantities are unchecked at this one. No measured shift was compared for Tl.", "limits": "There is no silicon channel, gate metal or fixed charge, and the layer was put at the interface by hand. The potentials have no explicit long-range electrostatics. PET-MAD's energies favour large dipoles more than r²SCAN's do, so it probably exaggerates differences between layers. The slab's free faces can set its gap. The melt's height is fixed by an assumed volume for each oxide, which the added thickness mostly repeats.", "note": "This is one small glass. Its step scatters from glass to glass by 0.6 to 1.2 V, depending on the layer, so only the mean of many is a prediction. A state's shares are as the DFT code divides it among the atoms, and another division would give other shares.", "zero_of_the_shifts": "The blank only adds HfO₂ to HfO₂, which should shift nothing, yet its vacuum step lies 0.21 ± 0.05 V from that of the stack with no layer, for an unknown cause. So the zero of these shifts is unsure by about that much, and those from the blank were mostly more negative than the measured ones.", "threshold_shift_of_all_cells_V": {"mean": -0.675, "standard_error": 0.078, "cells": 127, "mean_from_the_stack_with_no_layer": -0.463}, "r2SCAN": {"vacuum_step_hafnia_less_silica_eV": -0.323, "slab_gap_eV": 3.413, "highest_filled_state_shares": {"Si": 0.0, "O": 0.94, "Hf": 0.06, "Tl": 0.0}, "lowest_empty_state_shares": {"Si": 0.0, "O": 0.45, "Hf": 0.43, "Tl": 0.11}, "threshold_shift_V": -1.846, "largest_force_left_eV_per_angstrom": 0.11, "dopants": {"Tl": {"effective_coordination_number": 4.18, "oxygen_bond_angstrom": 2.674, "share_of_its_oxygens_on_Si": 0.33, "share_of_its_oxygens_on_Hf": 0.8}}, "Si_O_Si_bridges": 46, "oxygens_on_one_Si": 4, "O_O_bonds": 0}, "structure_from_the_learned_potentials": {"cell_angstrom": [10.5, 10.5, 28.0], "elements": "Si Si O O Si O Si O Si Si O O O O O O Si O O Si O O Si O O O O O Si O O O O Si O O Si Si O O Si O Si Si O O Si Si O O O O O O Si O O O O O O O Si O O Si O Si Si O O Si O O O O O O Hf O Hf O O O Hf O O O O O O O Hf O O Hf O O O Hf O Hf Hf Hf Hf O Hf O Hf Hf O Hf O O O O O Hf O O Hf Hf O O Hf Hf O O O O O O O O O Hf Hf O O O Hf O Hf Hf Tl Tl O Tl O Tl", "tags": "010100001110000111011110010011111110011000011100010101100011100111101110222111122111211111221222111121221221211221212112212121111211122211211112111111", "positions_angstrom": [[4.026, 0.804, 6.033], [8.186, 3.692, 11.96], [7.85, 9.579, 5.187], [7.751, 6.416, 9.748], [6.425, 9.243, 5.945], [7.815, 1.216, 8.401], [9.622, 6.257, 5.862], [5.628, 2.714, 8.681], [4.906, 7.874, 10.746], [2.795, 2.513, 10.633], [1.396, 5.582, 11.521], [0.784, 2.546, 5.342], [5.471, 4.987, 5.394], [0.204, 5.222, 5.162], [9.85, 6.064, 7.481], [5.433, 7.702, 9.215], [6.852, 2.002, 9.537], [1.707, 10.034, 9.507], [6.724, 6.075, 7.454], [6.36, 6.401, 8.936], [10.371, 4.46, 9.624], [3.687, 3.788, 10.221], [0.506, 4.292, 11.114], [9.876, 7.841, 5.516], [8.093, 5.905, 5.353], [4.872, 9.393, 11.242], [2.8, 4.302, 5.282], [1.184, 4.244, 7.355], [7.536, 6.566, 11.337], [6.13, 0.991, 10.551], [1.53, 6.36, 9.051], [2.425, 1.937, 9.177], [7.98, 2.95, 13.376], [4.696, 4.002, 8.976], [5.579, 5.17, 9.601], [3.598, 0.368, 7.567], [8.024, 10.09, 8.311], [1.924, 6.798, 10.583], [6.05, 7.146, 11.673], [4.524, 2.376, 5.877], [1.084, 0.961, 5.646], [5.212, 10.276, 5.561], [9.383, 9.387, 5.757], [8.577, 9.18, 11.136], [9.768, 4.041, 12.076], [3.488, 1.572, 11.748], [1.238, 4.073, 5.743], [2.177, 0.593, 8.356], [4.113, 4.438, 7.534], [2.095, 2.208, 13.899], [6.049, 7.687, 5.546], [3.495, 7.088, 10.859], [2.629, 0.649, 5.165], [8.021, 9.234, 9.647], [5.944, 0.007, 11.832], [6.734, 9.429, 7.547], [9.28, 9.691, 7.362], [1.032, 0.646, 7.233], [7.728, 2.988, 10.551], [1.397, 2.981, 11.261], [1.167, 8.119, 11.106], [10.432, 10.447, 5.064], [4.257, 4.004, 5.977], [7.481, 9.897, 12.068], [7.524, 5.172, 12.116], [1.036, 9.714, 10.954], [9.94, 10.014, 11.096], [0.467, 5.274, 8.375], [2.653, 0.939, 13.048], [8.718, 7.646, 11.67], [1.522, 0.089, 12.203], [6.55, 6.152, 5.86], [5.437, 9.764, 22.124], [7.903, 8.345, 20.781], [2.887, 9.887, 22.237], [3.275, 1.61, 16.614], [2.312, 4.468, 16.93], [0.178, 1.088, 20.269], [1.888, 2.683, 15.821], [10.41, 9.915, 22.28], [9.739, 1.341, 21.927], [3.191, 10.344, 14.09], [0.057, 8.182, 20.138], [5.804, 4.254, 17.549], [9.506, 4.678, 21.794], [8.007, 7.674, 16.674], [7.305, 5.332, 15.187], [8.611, 4.493, 17.373], [7.704, 6.54, 18.891], [0.183, 4.913, 20.058], [2.998, 6.545, 22.165], [7.927, 4.493, 20.61], [4.109, 1.102, 18.394], [0.502, 3.004, 22.074], [8.372, 6.37, 22.255], [6.658, 9.949, 20.554], [7.83, 2.31, 16.125], [6.019, 1.393, 17.745], [5.26, 5.022, 20.081], [3.918, 4.848, 18.332], [5.466, 1.288, 20.318], [4.066, 8.164, 18.418], [4.142, 8.227, 21.676], [1.832, 3.0, 20.548], [7.62, 0.169, 17.184], [2.654, 8.254, 20.261], [1.543, 9.95, 20.631], [0.027, 4.056, 15.7], [4.194, 1.041, 21.928], [0.121, 1.004, 18.118], [2.747, 6.547, 18.6], [9.564, 8.02, 21.832], [0.312, 6.43, 22.136], [5.373, 7.799, 19.982], [2.732, 4.792, 20.32], [0.481, 1.331, 16.18], [5.719, 1.731, 22.936], [7.322, 3.012, 17.948], [9.521, 9.83, 17.447], [8.589, 2.95, 22.636], [6.868, 6.319, 20.738], [0.3, 4.771, 17.652], [7.977, 0.86, 21.206], [0.834, 2.914, 18.508], [4.261, 4.928, 21.83], [6.908, 6.052, 17.063], [10.448, 6.704, 17.768], [4.423, 9.897, 19.438], [4.162, 9.441, 16.818], [3.418, 3.005, 21.999], [1.605, 10.209, 18.567], [5.037, 6.657, 17.406], [3.622, 2.961, 18.957], [5.49, 6.757, 22.112], [2.672, 1.136, 20.407], [1.625, 6.454, 20.567], [8.573, 3.842, 15.163], [7.192, 9.453, 18.636], [5.95, 4.283, 22.616], [8.642, 1.592, 18.503], [4.998, 9.812, 14.923], [6.934, 10.142, 15.461], [9.042, 7.997, 18.33], [6.779, 2.798, 21.696], [1.612, 9.222, 15.949], [7.942, 8.039, 14.353], [5.544, 0.508, 13.262], [9.378, 0.648, 13.94], [5.354, 8.037, 14.374], [4.715, 5.836, 14.001]]}, "structure_after_r2SCAN": {"cell_angstrom": [10.5, 10.5, 28.0], "elements": "Si Si O O Si O Si O Si Si O O O O O O Si O O Si O O Si O O O O O Si O O O O Si O O Si Si O O Si O Si Si O O Si Si O O O O O O Si O O O O O O O Si O O Si O Si Si O O Si O O O O O O Hf O Hf O O O Hf O O O O O O O Hf O O Hf O O O Hf O Hf Hf Hf Hf O Hf O Hf Hf O Hf O O O O O Hf O O Hf Hf O O Hf Hf O O O O O O O O O Hf Hf O O O Hf O Hf Hf Tl Tl O Tl O Tl", "tags": "010100001110000111011110010011111110011000011100010101100011100111101110222111122111211111221222111121221221211221212112212121111211122211211112111111", "positions_angstrom": [[4.026, 0.804, 6.033], [8.128, 3.686, 11.961], [7.85, 9.579, 5.187], [7.742, 6.425, 9.752], [6.425, 9.243, 5.945], [7.815, 1.216, 8.401], [9.622, 6.257, 5.862], [5.628, 2.714, 8.681], [4.868, 7.856, 10.716], [2.778, 2.523, 10.692], [1.32, 5.591, 11.531], [0.784, 2.546, 5.342], [5.471, 4.987, 5.394], [0.204, 5.222, 5.162], [9.85, 6.064, 7.481], [5.398, 7.679, 9.186], [6.83, 1.986, 9.549], [1.684, 9.986, 9.449], [6.724, 6.075, 7.454], [6.354, 6.393, 8.937], [10.347, 4.463, 9.615], [3.675, 3.778, 10.219], [0.445, 4.289, 11.12], [9.876, 7.841, 5.516], [8.093, 5.905, 5.353], [4.804, 9.386, 11.17], [2.8, 4.302, 5.282], [1.184, 4.244, 7.355], [7.527, 6.585, 11.341], [6.085, 1.0, 10.584], [1.527, 6.35, 9.052], [2.438, 1.885, 9.249], [7.822, 2.938, 13.351], [4.69, 3.994, 8.981], [5.578, 5.159, 9.603], [3.598, 0.368, 7.567], [8.024, 10.09, 8.311], [1.891, 6.787, 10.591], [6.034, 7.169, 11.642], [4.524, 2.376, 5.877], [1.084, 0.961, 5.646], [5.212, 10.276, 5.561], [9.383, 9.387, 5.757], [8.558, 9.177, 11.126], [9.709, 4.008, 12.075], [3.448, 1.674, 11.896], [1.238, 4.073, 5.743], [2.177, 0.593, 8.356], [4.113, 4.438, 7.534], [1.849, 2.132, 13.99], [6.049, 7.687, 5.546], [3.471, 7.046, 10.853], [2.629, 0.649, 5.165], [8.0, 9.216, 9.634], [5.874, -0.041, 11.832], [6.734, 9.429, 7.547], [9.28, 9.691, 7.362], [1.032, 0.646, 7.233], [7.697, 2.985, 10.542], [1.363, 3.002, 11.261], [1.154, 8.121, 11.101], [10.432, 10.447, 5.064], [4.257, 4.004, 5.977], [7.425, 9.867, 12.033], [7.492, 5.183, 12.108], [1.01, 9.711, 10.906], [9.915, 10.012, 11.044], [0.467, 5.274, 8.375], [2.518, 0.954, 13.092], [8.713, 7.654, 11.683], [1.517, 0.116, 12.107], [6.55, 6.152, 5.86], [4.938, 9.547, 22.228], [7.404, 8.128, 20.886], [2.388, 9.67, 22.342], [2.732, 1.353, 16.768], [1.863, 4.229, 17.055], [-0.338, 0.86, 20.362], [1.439, 2.5, 15.907], [9.911, 9.698, 22.385], [9.24, 1.124, 22.032], [3.037, 10.324, 14.104], [-0.446, 7.951, 20.24], [5.34, 4.051, 17.64], [9.006, 4.461, 21.899], [7.562, 7.472, 16.776], [6.861, 5.179, 15.26], [8.16, 4.296, 17.435], [7.237, 6.322, 18.994], [-0.318, 4.702, 20.156], [2.499, 6.328, 22.269], [7.428, 4.276, 20.715], [3.659, 0.933, 18.515], [0.003, 2.787, 22.178], [7.872, 6.153, 22.36], [6.159, 9.732, 20.659], [7.33, 2.174, 16.089], [5.557, 1.171, 17.796], [4.77, 4.815, 20.19], [3.463, 4.656, 18.444], [4.967, 1.072, 20.423], [3.586, 7.962, 18.484], [3.643, 8.01, 21.78], [1.332, 2.783, 20.653], [7.154, -0.108, 17.336], [2.155, 8.037, 20.366], [1.044, 9.734, 20.735], [-0.392, 3.864, 15.799], [3.694, 0.824, 22.032], [-0.334, 0.782, 18.202], [2.275, 6.335, 18.694], [9.065, 7.803, 21.937], [-0.188, 6.213, 22.241], [4.86, 7.596, 20.086], [2.233, 4.575, 20.425], [0.01, 1.156, 16.266], [5.22, 1.514, 23.04], [6.854, 2.792, 17.924], [9.055, 9.597, 17.609], [8.09, 2.733, 22.741], [6.369, 6.102, 20.842], [-0.149, 4.55, 17.772], [7.478, 0.643, 21.311], [0.36, 2.696, 18.636], [3.762, 4.711, 21.934], [6.446, 5.865, 17.17], [9.996, 6.477, 17.882], [3.924, 9.693, 19.482], [3.821, 9.141, 16.787], [2.919, 2.788, 22.103], [1.123, 9.977, 18.664], [4.59, 6.45, 17.539], [3.17, 2.768, 19.082], [4.991, 6.54, 22.216], [2.173, 0.919, 20.511], [1.126, 6.238, 20.671], [8.167, 3.717, 15.238], [6.669, 9.197, 18.746], [5.451, 4.066, 22.72], [8.164, 1.375, 18.512], [4.743, 9.569, 14.927], [6.647, 9.896, 15.529], [8.606, 7.755, 18.454], [6.28, 2.581, 21.801], [1.334, 9.192, 15.941], [7.646, 7.729, 14.44], [5.463, 0.333, 13.297], [8.736, 0.478, 14.157], [5.048, 7.812, 14.319], [4.613, 5.57, 13.734]]}, "run_times": ["melt and quench of 2 cells with the learned potential PET-MAD, 64 runs (150 atoms): 1,851 to 4,333 s each on 4 vCPUs (AMD EPYC, Intel Xeon).", "r²SCAN relaxation, 127 runs (150 atoms): 107 to 1,980 s each on 16 vCPUs (AMD EPYC, Intel Xeon).", "HSE06 single point, 4 runs (150 atoms): 478 to 861 s each on 16 vCPUs (AMD EPYC, Intel Xeon)."]}